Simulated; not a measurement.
{"formula": "RhAgZn6", "space_group": "Pmm2", "property": "electric field gradients and quadrupole couplings", "method": {"name": "r²SCAN", "program": "dft", "known_error": "In our tests on 74 crystals, 83 quadrupole couplings of various elements lay typically 10% from the measured ones, and within 25% four times in five, though small ones can be far off."}, "notes": ["The gradients are for atoms at rest. Vzz is the tensor's principal value of largest size. A coupling is the size of eQVzz/h, for the isotope's tabulated quadrupole moment Q (Stone, IAEA, INDC(NDS)-0833, 2021). A site's number counts its element's sites in the structure's order."], "caution": "Some of these results are doubtful; see the notes after them.", "structure": {"cell": {"a": 4.33, "b": 5.362, "c": 4.855}, "sites": [["Rh", "1a", 0, 0, 0], ["Ag", "1d", 0.5, 0.5, 0.3151], ["Zn", "1b", 0, 0.5, -0.0152], ["Zn", "1c", 0.5, 0, 0.3047], ["Zn", "2g", 0, 0.2374, 0.5011], ["Zn", "2h", 0.5, 0.2445, 0.8192]], "relaxed_in": "r²SCAN", "starting_structure": "a calculated one from the Open Quantum Materials Database"}, "values": {"sites": {"Rh": {"Vzz_1e21_V_per_m2": 2.7, "asymmetry": 0.72}, "Ag": {"Vzz_1e21_V_per_m2": -2.79, "asymmetry": 0.33}, "Zn1": {"Vzz_1e21_V_per_m2": -4.52, "asymmetry": 0.73, "Vzz_axis": "along b (towards a neighbouring Rh)", "isotope": "67Zn", "quadrupole_coupling_size_MHz": 13.3, "highest_NQR_line_MHz": 3.69}, "Zn2": {"Vzz_1e21_V_per_m2": -3.98, "asymmetry": 0.12, "Vzz_axis": "along a", "isotope": "67Zn", "quadrupole_coupling_size_MHz": 11.8, "highest_NQR_line_MHz": 3.52}, "Zn3": {"Vzz_1e21_V_per_m2": -3.25, "asymmetry": 0.09, "Vzz_axis": "along c", "isotope": "67Zn", "quadrupole_coupling_size_MHz": 9.57, "highest_NQR_line_MHz": 2.87}, "Zn4": {"Vzz_1e21_V_per_m2": -2.77, "asymmetry": 0.51, "Vzz_axis": "along a", "isotope": "67Zn", "quadrupole_coupling_size_MHz": 8.18, "highest_NQR_line_MHz": 2.35}}}, "ground_state": {"method": "r²SCAN", "program": "dft", "energy_above_hull_meV_per_atom": 39, "magnetic_order": "none"}, "notes_on_the_results": {"notes": ["At Rh and Ag, a coarser mesh of k-points may change the gradient by up to a quarter, or by 0.04 × 10²¹ V/m² where it is small."]}, "run_times": {"this_property": ["r²SCAN single point with electric field gradients, 2 runs (8 atoms): 23 s (1,620 k-points) and 41 s (3,432 k-points) on 16 vCPUs (AMD EPYC)."]}}